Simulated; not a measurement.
{"formula": "La2IrCu3", "space_group": "Fmmm", "property": "orbital make-up of the electronic states", "method": {"name": "r²SCAN, with Löwdin's projections of the states", "program": "our DFT code", "known_error": "In our tests on 61 crystals, our DFT code and VASP agreed within 0.05 eV on a centre and 1 point on a share nine times in ten, but another choice of orbitals often changes a share by 10 to 60% of itself, and typically moves a centre by 0.1 eV, or by 0.3 for an early metal's d and 0.7 for a metal's p."}, "notes": ["Our DFT code projects the states on free atoms' orbitals, made orthogonal by Löwdin's method, and our own script averages over energy, so counts and shares are approximate.", "A shell's centre is the mean energy of the middle 80% of its filled states, over all its element's atoms, and its marks are the means around their 10% and 90% points. Its count includes its share of the bonds, so a formally empty shell has one too.", "Energies are from the Fermi level, and states are counted down to −12 eV, or −17 for La 5d. A shell may have gaps between its marks, so its centre is a mean and needn't be a level. Weight in a distant band can pull a mark far out, and the centre too.", "Densities of states are of both spins, and are converged to about 5%, except beside narrow peaks and in dips. Those at the Fermi level are averaged over about 0.1 eV, so beside a steep edge they take in its tail.", "The rest of the states lies in shells that aren't named, such as most elements' outer s, or in no orbital, as between the atoms. Most metals' empty p shells aren't projected on, so their neighbours' counts and shares take in part of that weight.", "The d shell of La is wide enough to take in part of the neighbours' states, so its weight in the filled states and at the Fermi level can be too high.", "The f shell of La is empty in the free atom, so its count is mixed in from other states, and its weight in the filled states and at the Fermi level depends much on the projection.", "These states are calculated without spin–orbit coupling, which would split Ir 5d."], "values": {"filled_shells": {"La 5d": {"electrons_per_atom": 2.2, "centre_eV": -2.61, "lower_mark_eV": -4.8, "upper_mark_eV": -0.4}, "La 4f": {"electrons_per_atom": 0.2, "centre_eV": -2.1, "lower_mark_eV": -3.9, "upper_mark_eV": -0.4}, "Ir 5d": {"electrons_per_atom": 8.2, "centre_eV": -2.39, "lower_mark_eV": -4.0, "upper_mark_eV": -1.2}, "Cu 3d": {"electrons_per_atom": 9.7, "centre_eV": -3.18, "lower_mark_eV": -3.9, "upper_mark_eV": -2.1}}, "states_at_the_fermi_level_per_eV_per_atom": 0.57, "mean_states_per_eV_per_atom_in_ranges_from_the_fermi_level": {"−1.5 to 0 eV": 0.49, "−0.3 to 0 eV": 0.46, "0 to 0.3 eV": 0.73, "0 to 1.5 eV": 0.83}, "shares_at_the_fermi_level_percent": {"La 5d": 50, "Ir 5d": 10, "Cu 3d": 7, "La 4f": 4, "the rest": 29}, "states_at_the_fermi_level_per_eV_per_atom_of_its_element": {"La 5d": 0.85, "La 4f": 0.073, "Ir 5d": 0.33, "Cu 3d": 0.084}}, "structure": {"cell": {"a": 7.894, "b": 8.721, "c": 14.535}, "sites": [["La", "8f", 0.25, 0.25, 0.25], ["La", "8g", 0.2401, 0, 0], ["Ir", "8i", 0, 0, 0.159], ["Cu", "8i", 0, 0, 0.3339], ["Cu", "16m", 0, 0.2411, 0.4171]], "relaxed_in": "r²SCAN", "starting_structure": "a calculated one from the Alexandria database"}, "ground_state": {"method": "r²SCAN", "program": "our DFT code", "energy_above_hull_meV_per_atom": 35, "magnetic_order": "none"}, "notes_on_the_results": {"notes": ["Within 1.5 eV of the Fermi level the density of states, per eV and atom and averaged over about 0.1 eV, is highest (1.18) at the upper end of that range. Within 1.5 eV of the Fermi level it is lowest (0.15) at −1.00 eV."]}, "run_times": {"this_property": ["Our DFT code, r²SCAN single point with density of states (12 atoms, 7×7×7 k-mesh, 12×12×12 k-mesh for the density of states): 53 s on 16 vCPUs (AMD EPYC)."]}}